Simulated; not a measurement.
{"formula": "Na2HPO4·H2O", "space_group": "P-1", "property": "Seebeck coefficient against doping and temperature", "of": {"carriers": "holes"}, "method": {"name": "Boltzmann equation at a constant relaxation time, on r²SCAN's bands with spin–orbit coupling", "program": "The DFT code and BoltzTraP2 26.3.1", "known_error": "In our only tests with gaps over 1 eV in r²SCAN, on three oxides and TiCoSb, whose gaps reach 2.2 eV, it fell short of all 14 measured coefficients, typically by a third."}, "notes": ["BoltzTraP2 interpolated the bands from 200 k-points that symmetry leaves distinct, and misses further points near the edges by about 1 meV.", "Each mass is that of one parabolic band with as many holes and the same conductivity or Seebeck coefficient.", "The values without an axis are for grains of all orientations side by side. In so low a symmetry the axes are the conductivity's principal ones, which are found anew at each doping and temperature.", "While one sign of carrier conducts, the coefficient depends on how the relaxation time changes with energy, and not on its length. The second set of values has scattering in proportion to the density of states, which in doped crystals missed measurements by more, nearly always falling short, and sometimes had the wrong sign.", "Doping only moves the Fermi level in the static crystal's bands, which is crude at 10²¹ per cm³. Phonon drag and polarons are left out, and whether the crystal can be so doped or so heated isn't calculated.", "The remaining notes are on the crystal's structure and ground state.", "The gap in r²SCAN is typically 20 to 30% too narrow, by our tests."], "caution": "Some of these results are doubtful; see the notes after them.", "structure": {"cell": {"a": 5.547, "b": 5.689, "c": 7.894, "alpha": 103.38, "beta": 107.89, "gamma": 102.33}, "sites": [["Na", "2i", 0.0166, 0.1647, 0.2147], ["Na", "2i", 0.2329, 0.7771, 0.4301], ["H", "2i", 0.2505, 0.3623, 0.9437], ["H", "2i", 0.3007, 0.7829, 0.1156], ["H", "2i", 0.4454, 0.0719, 0.1589], ["P", "2i", 0.3695, 0.4151, 0.7057], ["O", "2i", 0.2048, 0.2682, 0.8084], ["O", "2i", 0.2715, 0.9414, 0.0992], ["O", "2i", 0.2707, 0.6413, 0.6883], ["O", "2i", 0.3038, 0.2142, 0.5203], ["O", "2i", 0.3323, 0.5058, 0.1715]], "relaxed_in": "r²SCAN", "starting_structure": "a calculated one from the Materials Project"}, "values": {"net_doping_per_cm3": [1e+18, 1e+19, 1e+20, 1e+21], "seebeck_coefficient_microvolt_per_K": {"300 K": [807, 609, 410, 209], "600 K": [842, 643, 445, 244], "900 K": [868, 670, 471, 272]}, "seebeck_coefficient_with_scattering_by_density_of_states_microvolt_per_K": {"300 K": [798, 599, 401, 203], "600 K": [847, 649, 450, 251], "900 K": [885, 687, 489, 291]}, "seebeck_coefficient_by_axis_microvolt_per_K": {"best conducting": {"300 K": [816, 617, 419, 219], "600 K": [848, 649, 451, 250], "900 K": [863, 664, 466, 265]}, "second": {"300 K": [797, 598, 399, 197], "600 K": [827, 629, 430, 228], "900 K": [857, 658, 460, 261]}, "third": {"300 K": [807, 608, 410, 209], "600 K": [858, 660, 462, 263], "900 K": [919, 721, 522, 326]}}, "conductivity_over_relaxation_time_1e18_per_ohm_m_s": {"300 K": [0.00082, 0.0082, 0.081, 0.74], "600 K": [0.00045, 0.0045, 0.045, 0.42], "900 K": [0.00032, 0.0032, 0.032, 0.31]}, "conductivity_over_relaxation_time_by_axis_1e18_per_ohm_m_s": {"best conducting": {"300 K": [0.0012, 0.012, 0.12, 1.1], "600 K": [0.00074, 0.0074, 0.073, 0.7], "900 K": [0.00053, 0.0053, 0.053, 0.51]}, "second": {"300 K": [0.00095, 0.0095, 0.094, 0.85], "600 K": [0.00047, 0.0047, 0.046, 0.43], "900 K": [0.00032, 0.0032, 0.031, 0.3]}, "third": {"300 K": [0.00026, 0.0026, 0.026, 0.23], "600 K": [0.00015, 0.0015, 0.015, 0.14], "900 K": [0.00012, 0.0012, 0.012, 0.12]}}, "fermi_level_below_the_valence_band_top_eV": {"300 K": [-0.21, -0.15, -0.09, -0.03], "600 K": [-0.45, -0.33, -0.21, -0.09], "900 K": [-0.7, -0.53, -0.35, -0.16]}, "conductivity_mass_in_electron_masses": {"300 K": [34, 34, 35, 38], "600 K": [63, 63, 63, 67], "900 K": [87, 87, 87, 91]}, "seebeck_mass_in_electron_masses": {"300 K": [11, 11, 11, 10], "600 K": [7.4, 7.4, 7.4, 7.0], "900 K": [6.1, 6.1, 6.0, 5.8]}, "highest_power_factor_over_relaxation_time_1e10_W_per_m_K2_s": {"300 K": 3.3, "600 K": 2.5, "900 K": 2.3}, "doping_at_that_power_factor_per_cm3": {"300 K": 1e+21, "600 K": 1e+21, "900 K": 1e+21}, "seebeck_coefficient_at_that_power_factor_microvolt_per_K": {"300 K": 209, "600 K": 244, "900 K": 272}, "gap_of_these_bands_eV": 5.7}, "ground_state": {"method": "r²SCAN", "program": "dft", "energy_above_hull_meV_per_atom": 0, "magnetic_order": "none"}, "notes_on_the_results": {"notes": ["The holes are so heavy that they may hop rather than move in bands, which the calculation assumes.", "The bands have a gap of 5.70 eV, against a gap of 5.70 eV without spin–orbit coupling.", "Within 0.3 eV of their top, the valence bands have maxima at Γ (one valley), at the zone-boundary point k = (0, 0.5, 0) (one valley, 0.06 eV lower) and at the zone-boundary point k = (−0.5, 0.5, 0.5) (one valley, 0.25 eV lower). Here k is in the reciprocal axes of the conventional cell. Valleys with a barrier of under 15 meV between them count as one.", "The highest power factor is sought among the dopings of 10¹⁷ to 10²¹ per cm³ that give the coefficient the carriers' own sign, and leave the Fermi level within 0.5 eV of the gap. At 300, 600 and 900 K it is still rising at one of those limits."]}, "run_times": {"this_property": ["r²SCAN+SOC single point with band energies, 3 runs (22 atoms, 48 k-points): from 12 s (bands at 20 k-points) to 31 s (bands at 109 k-points) on 16 vCPUs (AMD EPYC), summing to 65 s.", "BoltzTraP2, band interpolation and Boltzmann transport (22 atoms, 9 bands, 200 irreducible k-points): 8 s on 4 vCPUs (AMD EPYC).", "BoltzTraP2, band interpolation and search for valleys (22 atoms, 9 bands, 200 irreducible k-points): 4 s on 4 vCPUs (AMD EPYC).", "Together these used 18 vCPU-minutes."]}}